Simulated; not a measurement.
{"material": "amorphous Y₀.₆Dy₀.₄O₁.₂₉N₀.₁₄ on GaN", "family": "amorphous insulators on GaN and silicon carbide", "design": {"channel": "GaN", "host": "Y", "guest": "Dy", "share": 0.4, "nitrogen": 0.1}, "what": "one cell of amorphous Y₀.₆Dy₀.₄O₁.₂₉N₀.₁₄", "formula": "Dy16Y24N6O51", "method": "Quenched from the melt with the learned potential PET-MAD, which also gave the vibrations, and relaxed with its cell in r²SCAN (our DFT code). The gap with vibrations is from one snapshot, so its difference from the gap at rest is noisy. A gap is at Γ. It passes over one filled level for every 20 anions, and up to as many empty ones that are spread over fewer than ten atoms. The optical permittivity is from r²SCAN in VASP.", "check_against_measurements": {"summary": "Barriers for holes were compared with 18 photoemission values from three groups, mostly of simple oxides on GaN. A change of insulator within one group's values was 0.63 eV off, against 1.03 eV for predicting no change, but among the metal oxides alone it was hardly better than predicting no change. Barriers for electrons failed the same check (1.6 eV off, no better than no change), and oxynitrides, the interface's own dipole and the other properties are unchecked.", "properties": {"barrier for holes": {"bar": "missed, with an error in a change of 0.63 eV, where 0.5 was allowed and predicting no change gives 1.03", "least_change_taken_as_resolved": "0.65 eV"}}, "failed": {"barrier for electrons": "an error in a change of 1.63 eV, against a bar of 0.50 and 1.60 for predicting no change"}}, "known_limit": "Against 12 measured cases on GaN and SiC, ten of this method's conduction edges were within about 0.8 eV, as often high as low. MgO's was about 3 eV too low, and that of an oxide of Al and Ti 1.5 eV too high. So a change in the barrier for electrons between insulators was no better than predicting none. Where our DFT code holds a lanthanide's 4f shell in the core, it uses pslibrary's PAW files with an added f projector. That projector was set by agreement with VASP, so a repeat in VASP isn't wholly independent.", "caveats": ["The learned potential treated Dy as Y. DFT has Dy with its 4f shell in the core, so the edges leave out any 4f levels.", "By our own rule, a cell is partly crystallised if its cations' strongest Bragg peak is over half a perfect crystal's. Glassy ones have 0.15 to 0.4 of it, and some lie between.", "The hybrid's gaps of these glasses can miss those of real films by about 2 eV either way. Silica's is 9.9 eV against a measured 8.9 (Afanas'ev and Stesmans, 2000), and MgO's barriers on GaN are 2.3 eV for holes and 0.1 for electrons, against a measured 1.2 and 2.8 (Supardan and colleagues, 2019)."], "quench_ps": 13.8, "partly_crystallised": false, "density_g_cm3": 6.161, "optical_permittivity_zz": 4.037, "gap_ev": {"r2scan": 2.912, "hse06": 3.666, "dielectric_dependent_pbe0": 4.367, "dielectric_dependent_pbe0_with_vibrations": 4.378}, "cations": {"Dy": {"anions_around": 5.812, "median_bond_angstrom": 2.293}, "Y": {"anions_around": 5.75, "median_bond_angstrom": 2.277}}, "largest_force_left_ev_angstrom": 0.036, "structure_from_learned_potential": {"lattice_angstrom": [[11.514, 0.0, 0.0], [0.0, 11.514, 0.0], [0.0, 0.0, 11.514]], "sites_fractional": [["Dy", 0.0521, 0.4136, 0.8832], ["O", 0.3052, 0.0427, 0.7269], ["N", 0.8627, 0.0128, 0.9451], ["Y", 0.6863, 0.3559, 0.4378], ["Dy", 0.2361, 0.2274, 0.7388], ["Y", 0.472, 0.9488, 0.7677], ["Y", 0.2608, 0.3787, 0.4384], ["Y", 0.494, 0.2232, 0.6027], ["O", 0.0679, 0.9733, 0.7944], ["O", 0.4442, 0.88, 0.4597], ["O", 0.0503, 0.2748, 0.7077], ["Y", 0.2765, 0.0142, 0.2051], ["O", 0.0164, 0.6071, 0.272], ["Y", 0.2196, 0.9933, 0.9062], ["O", 0.1232, 0.045, 0.495], ["Y", 0.9857, 0.0879, 0.0847], ["Y", 0.036, 0.1487, 0.3714], ["O", 0.6087, 0.1767, 0.3863], ["Dy", 0.4223, 0.4335, 0.8747], ["Y", 0.0291, 0.9027, 0.5884], ["O", 0.4024, 0.3446, 0.0558], ["O", 0.0861, 0.1789, 0.9398], ["Y", 0.7953, 0.6739, 0.0904], ["O", 0.4482, 0.942, 0.1753], ["Y", 0.3321, 0.7383, 0.4014], ["Dy", 0.1638, 0.6388, 0.6359], ["O", 0.8868, 0.0297, 0.6412], ["O", 0.2813, 0.5631, 0.4943], ["Y", 0.0924, 0.7631, 0.1851], ["Dy", 0.9521, 0.1159, 0.7959], ["Dy", 0.6293, 0.794, 0.5517], ["O", 0.5499, 0.0411, 0.6164], ["Y", 0.32, 0.5252, 0.1355], ["O", 0.217, 0.8134, 0.5609], ["Dy", 0.8307, 0.8755, 0.3025], ["Dy", 0.2637, 0.6723, 0.8897], ["O", 0.5653, 0.0255, 0.9056], ["Dy", 0.7383, 0.0914, 0.5524], ["O", 0.8135, 0.7027, 0.8889], ["N", 0.6908, 0.2736, 0.6183], ["Dy", 0.959, 0.8516, 0.9099], ["O", 0.8695, 0.2583, 0.1528], ["O", 0.0754, 0.3346, 0.4118], ["O", 0.3241, 0.5702, 0.7331], ["O", 0.7564, 0.6938, 0.2903], ["Y", 0.4776, 0.2782, 0.2576], ["Y", 0.4544, 0.5406, 0.5969], ["O", 0.1353, 0.1539, 0.2021], ["O", 0.1026, 0.4187, 0.0783], ["N", 0.4136, 0.6543, 0.2386], ["O", 0.6164, 0.3408, 0.9322], ["O", 0.6044, 0.192, 0.1315], ["Y", 0.8926, 0.6257, 0.7298], ["O", 0.344, 0.848, 0.9004], ["Y", 0.5857, 0.6016, 0.2967], ["Dy", 0.6884, 0.9519, 0.0259], ["O", 0.8448, 0.494, 0.0905], ["N", 0.6164, 0.4129, 0.2581], ["O", 0.5722, 0.5144, 0.7533], ["O", 0.9227, 0.0396, 0.262], ["N", 0.4245, 0.6007, 0.9696], ["O", 0.3712, 0.0995, 0.3501], ["O", 0.7038, 0.9321, 0.4413], ["O", 0.8463, 0.4502, 0.4146], ["O", 0.2087, 0.6729, 0.0711], ["Y", 0.2205, 0.2703, 0.0655], ["O", 0.3221, 0.1081, 0.0248], ["Dy", 0.5994, 0.6742, 0.8689], ["Dy", 0.4967, 0.1869, 0.9713], ["O", 0.9136, 0.8127, 0.1154], ["Dy", 0.4373, 0.7769, 0.0868], ["N", 0.6261, 0.7631, 0.0417], ["Dy", 0.5368, 0.9912, 0.3352], ["O", 0.2997, 0.2358, 0.5631], ["O", 0.0072, 0.5474, 0.5747], ["O", 0.3057, 0.3695, 0.2608], ["Y", 0.3008, 0.0067, 0.5244], ["O", 0.8521, 0.2056, 0.4321], ["O", 0.2373, 0.3624, 0.8756], ["Y", 0.7016, 0.3787, 0.7717], ["O", 0.6954, 0.9804, 0.2112], ["O", 0.1101, 0.9276, 0.0481], ["O", 0.7775, 0.678, 0.5852], ["Y", 0.7608, 0.1495, 0.2623], ["O", 0.5552, 0.7851, 0.7258], ["O", 0.0134, 0.7648, 0.7173], ["Dy", 0.9761, 0.4313, 0.2176], ["O", 0.4811, 0.3851, 0.4881], ["O", 0.9578, 0.818, 0.4296], ["Y", 0.7104, 0.3617, 0.0945], ["O", 0.8792, 0.4352, 0.7767], ["O", 0.5303, 0.6542, 0.4719], ["Y", 0.8988, 0.6332, 0.4304], ["O", 0.4381, 0.2584, 0.7802], ["O", 0.095, 0.5813, 0.8233], ["Y", 0.9521, 0.364, 0.5593], ["O", 0.2222, 0.8527, 0.2883]]}, "structure_after_r2scan": {"lattice_angstrom": [[11.48, 0.099, -0.02], [0.099, 11.871, 0.109], [-0.02, 0.109, 11.143]], "sites_fractional": [["Dy", 0.0498, 0.4158, 0.8726], ["O", 0.3134, 0.0448, 0.7269], ["N", 0.8719, 0.0126, 0.9363], ["Y", 0.6826, 0.3496, 0.4407], ["Dy", 0.233, 0.225, 0.7461], ["Y", 0.479, 0.9457, 0.774], ["Y", 0.241, 0.3906, 0.4398], ["Y", 0.4844, 0.2185, 0.6035], ["O", 0.0777, 0.9691, 0.7853], ["O", 0.4555, 0.8758, 0.4649], ["O", 0.0445, 0.2775, 0.7101], ["Y", 0.2731, 0.012, 0.2114], ["O", 0.9856, 0.6057, 0.2427], ["Y", 0.2245, 0.9942, 0.9078], ["O", 0.1274, 0.0413, 0.4899], ["Y", 0.9893, 0.0846, 0.0834], ["Y", 0.0297, 0.1559, 0.3779], ["O", 0.6064, 0.1732, 0.3905], ["Dy", 0.4191, 0.4287, 0.8747], ["Y", 0.0328, 0.8985, 0.5761], ["O", 0.4006, 0.342, 0.0576], ["O", 0.1003, 0.1617, 0.9315], ["Y", 0.8132, 0.6704, 0.0972], ["O", 0.4437, 0.9361, 0.1824], ["Y", 0.3443, 0.7399, 0.4028], ["Dy", 0.1666, 0.6427, 0.634], ["O", 0.896, 0.0292, 0.6236], ["O", 0.2806, 0.5694, 0.4861], ["Y", 0.0893, 0.7662, 0.1966], ["Dy", 0.961, 0.1088, 0.7845], ["Dy", 0.6323, 0.7936, 0.5518], ["O", 0.5501, 0.0416, 0.6198], ["Y", 0.3319, 0.5298, 0.1416], ["O", 0.2251, 0.8154, 0.5634], ["Dy", 0.8314, 0.8802, 0.3015], ["Dy", 0.264, 0.6739, 0.8937], ["O", 0.5696, 0.0188, 0.9165], ["Dy", 0.7331, 0.0932, 0.5547], ["O", 0.8312, 0.7168, 0.895], ["N", 0.6813, 0.2679, 0.6272], ["Dy", 0.9709, 0.8543, 0.9089], ["O", 0.8603, 0.2617, 0.1513], ["O", 0.059, 0.3433, 0.4006], ["O", 0.3241, 0.5712, 0.7324], ["O", 0.7563, 0.7046, 0.2971], ["Y", 0.4709, 0.2844, 0.2671], ["Y", 0.4518, 0.5317, 0.5909], ["O", 0.1322, 0.1531, 0.2055], ["O", 0.0827, 0.4008, 0.0677], ["N", 0.4215, 0.6563, 0.2418], ["O", 0.6078, 0.3373, 0.9276], ["O", 0.5974, 0.2008, 0.1405], ["Y", 0.8998, 0.6346, 0.7338], ["O", 0.346, 0.8444, 0.9038], ["Y", 0.5953, 0.6027, 0.2961], ["Dy", 0.7044, 0.9302, 0.0158], ["O", 0.8279, 0.4906, 0.0783], ["N", 0.6055, 0.418, 0.2595], ["O", 0.5713, 0.5119, 0.7507], ["O", 0.9218, 0.0436, 0.2681], ["N", 0.4248, 0.5973, 0.9702], ["O", 0.3706, 0.0915, 0.3604], ["O", 0.7072, 0.9361, 0.4427], ["O", 0.8247, 0.4639, 0.4352], ["O", 0.2059, 0.6666, 0.08], ["Y", 0.2201, 0.2708, 0.0683], ["O", 0.3245, 0.1094, 0.0299], ["Dy", 0.5947, 0.6636, 0.8744], ["Dy", 0.4977, 0.181, 0.9737], ["O", 0.9122, 0.8235, 0.1162], ["Dy", 0.4419, 0.779, 0.0901], ["N", 0.6313, 0.7491, 0.0495], ["Dy", 0.5379, 0.9937, 0.3364], ["O", 0.2879, 0.2581, 0.5676], ["O", 0.0176, 0.5491, 0.5671], ["O", 0.2941, 0.3719, 0.2605], ["Y", 0.303, 0.992, 0.5293], ["O", 0.8419, 0.2143, 0.4302], ["O", 0.2335, 0.3629, 0.8743], ["Y", 0.7027, 0.3807, 0.7707], ["O", 0.6964, 0.9823, 0.1983], ["O", 0.1148, 0.9273, 0.0551], ["O", 0.7924, 0.696, 0.5833], ["Y", 0.7556, 0.1473, 0.2571], ["O", 0.5693, 0.7894, 0.7363], ["O", 0.0229, 0.7664, 0.7135], ["Dy", 0.964, 0.4241, 0.2084], ["O", 0.4776, 0.3782, 0.4848], ["O", 0.9799, 0.8067, 0.405], ["Y", 0.6967, 0.3641, 0.0949], ["O", 0.8779, 0.4463, 0.7586], ["O", 0.5369, 0.6511, 0.4783], ["Y", 0.8986, 0.6349, 0.4249], ["O", 0.4296, 0.2541, 0.7861], ["O", 0.0946, 0.5821, 0.8222], ["Y", 0.946, 0.3776, 0.5646], ["O", 0.2277, 0.8492, 0.2917]]}, "run_times": ["r²SCAN and HSE06 on the channel's crystal in our DFT code (4 atoms): 11 s on 16 vCPUs (Intel Xeon).", "melt, quench and vibrations of the glass with PET-MAD, 6 runs (97 atoms): 1,072 to 1,913 s each on 4 vCPUs (AMD EPYC, Intel Xeon).", "r²SCAN relaxation of the glass in our DFT code, 6 runs (97 atoms): 138 to 640 s each on 16 vCPUs (AMD EPYC, Intel Xeon).", "levels of the glass in our DFT code, once with HSE06 and twice with dielectric-dependent PBE0, 6 runs (97 atoms): 222 to 451 s each on 16 vCPUs (AMD EPYC, Intel Xeon).", "melt and quench of the insulator on the channel with PET-MAD, 10 runs (281 atoms): 1,366 to 1,872 s each on 16 vCPUs (AMD EPYC, Intel Xeon).", "r²SCAN relaxation of the stack in our DFT code, 10 runs (371 atoms): 379 to 1,293 s each on 16 vCPUs (AMD EPYC, Intel Xeon)."]}